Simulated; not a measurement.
{"formula": "NaLiZnP2O7", "space_group": "C222_1", "property": "spin–orbit splittings at the band edges", "method": {"name": "r²SCAN with spin–orbit coupling", "program": "dft", "known_error": "In our tests on 11 semiconductors with no atom heavier than tellurium, r²SCAN's split-off energies were typically 5% under the measured ones (in Carrier and Wei, arXiv:cond-mat/0403409), while its gaps are usually too narrow, and its spin splittings have had only one test against measurement (Sakano et al., arXiv:1205.3005)."}, "notes": ["The bands, and so the gap, were made self-consistent with spin–orbit coupling, with no atom moved.", "The remaining notes are on the crystal's structure and ground state.", "The gap in r²SCAN is typically 20 to 30% too narrow, by our tests."], "structure": {"cell": {"a": 7.617, "b": 12.421, "c": 6.238}, "sites": [["Na", "4a", 0.2553, 0, 0], ["Li", "4b", 0, 0.213, 0.25], ["Zn", "4b", 0, 0.7842, 0.25], ["P", "8c", 0.1942, 0.3837, 0.9954], ["O", "4a", 0.5942, 0, 0], ["O", "8c", 0.0403, 0.3042, 0.0031], ["O", "8c", 0.2015, 0.1235, 0.292], ["O", "8c", 0.1985, 0.1202, 0.7019]], "relaxed_in": "r²SCAN", "starting_structure": "a calculated one from the Materials Project"}, "values": {"r²SCAN_gap_without_the_coupling_eV": 5.11, "r²SCAN_gap_with_the_coupling_eV": 5.11, "valence_top_at": "Γ", "conduction_bottom_at": "Γ", "valence_spin_splitting_meV": 0, "valence_spin_splitting_coefficient_α_eV_Å": "under 0.05", "conduction_spin_splitting_meV": 0, "conduction_spin_splitting_coefficient_α_eV_Å": "under 0.05"}, "ground_state": {"method": "r²SCAN", "program": "dft", "energy_above_hull_meV_per_atom": 0, "magnetic_order": "none"}, "notes_on_the_results": {"notes": ["Without the coupling, neither edge is a threefold level that lies clear of the other bands, so no split-off energy is given.", "Spins at the valence edge: the band's two branches lie within 1 meV of each other. Near Γ they have no splitting that is linear in k, or one with a coefficient under 0.05 eV Å. The fit gives about 0.007, which is too small to be resolved here.", "Spins at the conduction edge: the band's two branches lie within 1 meV of each other. Near Γ they have no splitting that is linear in k, or one with a coefficient under 0.05 eV Å."]}, "run_times": {"this_property": ["r²SCAN+SOC single point with band energies (24 atoms, 36 k-points, with a search for the band edges over many further k-points): 50 s on 16 vCPUs (AMD EPYC)."]}}